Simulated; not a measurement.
{"formula": "Sc2MgGa2", "space_group": "P4/mbm", "property": "core-level shift in X-ray photoemission", "of": {"line": "Ga 2p", "reference": "gallium, in space group 64"}, "method": {"name": "r²SCAN without spin–orbit coupling, with a core electron lifted to the Fermi level on one atom in a supercell of 40 atoms, and the valence electrons relaxed (ΔSCF). Our own script subtracts the reference crystal's result", "program": "VASP 6.6.1", "known_error": "In our tests on 43 lines of metals it missed the measured shifts by 0.3 eV on average, and Pd's and Pt's in intermetallics were about 0.6 too high."}, "notes": ["A positive shift is a higher binding energy than the reference's. The initial-state part is from the level's depth in the ground state, and the screening part is positive where the hole is screened less well than in the reference. Satellites, vibrations and surfaces are left out.", "The level's depth is from the crystal's own cell, and the screening part from two runs of the supercell with the same settings, with the hole and without. There the hole's atom is a species of its own, and the others may have softer PAW files.", "The reference was calculated at its measured structure."], "values": {"binding_energy_from_the_fermi_level_eV": 1115.55, "binding_energy_shift_eV": -0.85, "initial_state_part_eV": -0.65, "screening_part_eV": -0.2, "counted_from": "the Fermi level", "reference_counted_from": "the Fermi level"}, "structure": {"cell": {"a": 7.135, "c": 3.907}, "sites": [["Sc", "4g", 0.1732, 0.6732, 0], ["Mg", "2b", 0, 0, 0.5], ["Ga", "4h", 0.3754, 0.8754, 0.5]], "relaxed_in": "r²SCAN", "starting_structure": "a measured one from the Crystallography Open Database"}, "ground_state": {"method": "r²SCAN", "program": "our DFT code", "energy_above_hull_meV_per_atom": 0, "magnetic_order": "none"}, "run_times": {"this_property": ["VASP, r²SCAN ground state with its core levels, 2 runs: 2.0 min (4 atoms, 2,700 k-points) and 2.2 min (10 atoms, 448 k-points) on 16 vCPUs (AMD EPYC).", "VASP, r²SCAN ΔSCF core-level binding energy from a ground state and a core-hole run, 2 runs: 2.7 min (32 atoms, 36 k-points) and 5.1 min (40 atoms, 3×3×3 k-mesh) on 16 vCPUs (AMD EPYC).", "Together these used 3.2 vCPU-hours.", "Its runs, timed or not, include those on its reference."]}}